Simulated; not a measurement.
{"formula": "BaCoS2", "space_group": "P-1", "property": "Bader charges", "method": {"name": "r²SCAN, with Bader's analysis of the density", "program": "our DFT code", "known_error": "In our tests on over 100 crystals, our DFT code's and VASP's mean charges of an element differed by 0.01 e in the median, and by about 0.3 e at most, in perchlorates, where our DFT code's match a calculation with all the electrons."}, "notes": ["Sites are numbered by element in the order of the structure's list, and are given only where an element's atoms differ by 0.05 e or more.", "A Bader charge is not an oxidation state: in a salt it's usually smaller, and in an alloy it also counts how the atoms share the space.", "Our own script averages the atoms' charges, and gives any maximum of the density on a bond between two like atoms of a non-metal or metalloid to those atoms.", "The remaining notes are on the crystal's structure and ground state.", "r²SCAN's large moments can open a gap in a chalcogenide or pnictide of Fe, Co or Ni that is really a metal, as FeSe is, though a real gap may also be over twice as wide.", "r²SCAN can choose the wrong magnetic order, or give one to a crystal that really has none."], "structure": {"cell": {"a": 4.377, "b": 8.952, "c": 9.434, "alpha": 90.14, "beta": 90.11, "gamma": 90.05}, "sites": [["Ba", "2i", 0.2487, 0.2008, 0.3778], ["Ba", "2i", 0.251, 0.1933, 0.8728], ["Co", "2i", 0.2525, 0.5902, 0.368], ["Co", "2i", 0.2529, 0.5902, 0.8808], ["S", "2i", 0.2483, 0.8451, 0.8723], ["S", "2i", 0.2494, 0.8458, 0.377], ["S", "2i", 0.2495, 0.5158, 0.6251], ["S", "2i", 0.2495, 0.5193, 0.1245]], "relaxed_in": "r²SCAN", "starting_structure": "a measured one from the Crystallography Open Database"}, "values": {"mean_charges_e": {"Ba": 1.49, "Co": 0.86, "S": -1.17}, "charges_of_unlike_sites_e": {"S1": -1.3, "S2": -1.29, "S3": -1.06, "S4": -1.05}, "mean_basin_volumes_Å3": {"Ba": 26.0, "Co": 11.6, "S": 27.4}}, "ground_state": {"method": "r²SCAN", "program": "our DFT code", "energy_above_hull_meV_per_atom": 53, "magnetic_order": "antiferromagnetic"}, "notes_on_the_results": {"notes": ["The remaining notes are on the crystal's structure and ground state.", "The crystal's structure is within 0.1 Å of space group P2_1/m.", "The crystal's relaxation began in space group Cmme with 8 atoms in the primitive cell, and didn't keep that symmetry."]}, "run_times": {"this_property": ["Our DFT code, r²SCAN single point with Bader charges (32 atoms, 72 k-points, spin-polarised): 2.6 min on 16 vCPUs (AMD EPYC)."]}}